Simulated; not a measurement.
{"formula": "C", "space_group": "Fd-3m", "property": "a dopant's or impurity's charge states, levels and formation energy", "of": {"defect": "Ru on C's site"}, "series": ["Guests on C's site in C (Fd-3m)", "Ru on C's site in different crystals"], "results": {"r²SCAN": {"method": {"name": "r²SCAN supercell at one k-point, searched from several starting structures in PBEsol, corrected for its size, and set against HSE06's band edges, with the energies of the states that are stable or nearly so from a larger supercell of 280 atoms", "program": "VASP 6.6.1 for the supercells and the alignment of the band edges, and our DFT code for the host's permittivities, gap in HSE06 and competing phases, with our own scripts for the search, the relaxations and the size correction", "known_error": "As it's run here, against 33 measured levels of 4d and 5d metals on a site (21 in Si or Ge), this method was 0.18 eV off on average, or 14% of the gap (35% at worst), and mostly too high, where guessing mid-gap is 26% off. Any that it didn't find in the gap (5) count as at its edge. That passed our mark. The tests of the method as it's run here weren't blind: the calculation, and our rules for which values count, were refined after results on those cases had been seen, though nothing was fitted to them. Formation energies were checked only for 8 interstitial 3d metals in Si, and were 0.43 eV (16%) from measured ones on average, and mostly too low.", "formation_energies": "They are VASP's, all lowered by 0.36 eV, which is our DFT code's difference from it on single points at a charge of 0, each with its own elements. That is because VASP's PAW files here are lighter. The codes' difference can change with the guest's valence and bonds, so at another charge most of that shift may not apply."}, "values": {"host_band_gap_in_HSE06_eV": 5.3, "stable_charges": [1, 0, -1], "transition_levels": [{"charges": "+1/0", "above_valence_band_eV": 0.35, "below_conduction_band_eV": 4.95}, {"charges": "0/-1", "above_valence_band_eV": 4.97, "below_conduction_band_eV": 0.33}], "formation_energy_with_fermi_level_at_valence_band_top_eV": {"+1": 8.86, "0": 9.21, "-1": 14.18, "-2": 20.07}, "formation_energy_with_fermi_level_in_mid_gap_eV": 9.21, "growth_for_these_energies": {"favours_the_defect": "most", "chemical_potentials_from_elements_at_0_K_eV": {"Ru": 0.0, "C": 0.12}, "in_equilibrium_with": ["elemental Ru"]}, "unpaired_electrons": {"+1": 1, "0": 0, "-1": 1}, "capture_of_a_carrier": {"charge_before": 1, "captures": "electron", "zero_phonon_line_eV": 4.95, "relaxation_energy_eV": 0.08, "mean_phonon_energy_meV": 123, "huang_rhys_factor": 0.7, "classical_barrier_to_nonradiative_capture_eV": 71.78, "emission_peak_if_radiative_eV": 4.87, "emission_width_at_300_K_eV": 0.24}}, "bader_charges": {"method": "Bader's partition of r²SCAN's density in our DFT code, on VASP's structures and spins, in units of e. They are usually much smaller than formal charges.", "by_the_cell's_charge": {"+1": {"guest": 0.85, "atom_that_it_replaces": 0.0, "nearest_neighbours": [{"element": "C", "count": 4, "mean_charge": -0.18, "in_the_perfect_crystal": 0.0}]}, "0": {"guest": 0.63, "atom_that_it_replaces": 0.0, "nearest_neighbours": [{"element": "C", "count": 4, "mean_charge": -0.13, "in_the_perfect_crystal": 0.0}]}, "−1": {"guest": 0.54, "atom_that_it_replaces": 0.0, "nearest_neighbours": [{"element": "C", "count": 4, "mean_charge": -0.13, "in_the_perfect_crystal": 0.0}]}}}, "second_code": {"method": "Our DFT code repeated the stable states in r²SCAN as single points on VASP's structures and spins, with its own PAW files and its own energies of the elements. It then searched each for a lower electronic state, with the spin free and the atoms held. The structures, the band edges, any change in a larger supercell and any hydrogen-like estimate are taken from the first calculation, so those aren't checked.", "levels_above_valence_band": {"(+1/0)": {"VASP_eV": 0.35, "dft_eV": 0.32, "difference_as_percent_of_the_gap": -0.5}, "(0/−1)": {"VASP_eV": 4.97, "dft_eV": 5.0, "difference_as_percent_of_the_gap": 0.5}}, "formation_energy_from_the_elements_in_mid_gap": {"VASP_eV": 9.45, "dft_eV": 9.09, "difference_as_percent": -3.8}, "search_by_charge": {"+1": "It found no state more than 0.05 eV lower.", "0": "It found no state more than 0.05 eV lower.", "−1": "It found no state more than 0.05 eV lower."}}, "g0w0": {"method": "Our DFT code ran G₀W₀ from r²SCAN, without spin–orbit coupling, on the host's own cell, with a k-mesh of 6×6×6, and on the defect's closed shells, with the supercell's 128 sites and one k-point. A closed shell's quasiparticle gives the level with the atoms held, and our own code corrects that for the cell's size, taking its charge as a point. VASP's energy of the relaxation that follows is added where an electron leaves, and subtracted where one arrives. A level that takes several electrons at once is the mean of its steps. These levels weren't converged in the cell's size or checked against measurements, and a d or f level can depend strongly on the functional from which G₀W₀ starts.", "host's_gap_eV": 5.78, "levels": {"(+1/0)": {"r²SCAN's_level_as_percent_of_HSE06's_gap": 7, "G₀W₀'s_level_above_its_valence_band_eV": 0.54, "as_percent_of_its_gap": 9, "steps": [{"from_charge": 0, "to_charge": 1, "G₀W₀'s_level_with_the_atoms_held_eV": 0.5, "r²SCAN's_relaxation_energy_eV": 0.06, "change_in_a_larger_supercell_eV": -0.03}]}, "(0/−1)": {"r²SCAN's_level_as_percent_of_HSE06's_gap": 94, "G₀W₀'s_level_above_its_valence_band_eV": 5.23, "as_percent_of_its_gap": 91, "steps": [{"from_charge": 0, "to_charge": -1, "G₀W₀'s_level_with_the_atoms_held_eV": 5.46, "r²SCAN's_relaxation_energy_eV": 0.21, "change_in_a_larger_supercell_eV": -0.02}]}}}}, "HSE06": {"method": {"name": "HSE06 supercell at one k-point, with the atoms relaxed from where r²SCAN left them after a search in PBEsol, and corrected for its size, with r²SCAN's changes of energy in a larger supercell of 280 atoms", "program": "Our DFT code, after the semilocal runs in VASP 6.6.1, with our own scripts for the search, the relaxations and the size correction", "known_error": "As it's run here, against 33 measured levels of 4d and 5d metals on a site (21 in Si or Ge), this method was 0.12 eV off on average, or 10% of the gap (32% at worst), and mostly too high, where guessing mid-gap is 26% off. Any that it didn't find in the gap (6) count as at its edge. That passed our mark. The tests of the method as it's run here weren't blind: the calculation, and our rules for which values count, were refined after results on those cases had been seen, though nothing was fitted to them."}, "values": {"host_band_gap_eV": 5.3, "stable_charges": [1, 0, -1], "transition_levels": [{"charges": "+1/0", "above_valence_band_eV": 0.13, "below_conduction_band_eV": 5.16}, {"charges": "0/-1", "above_valence_band_eV": 4.92, "below_conduction_band_eV": 0.38}], "capture_of_a_carrier": {"charge_before": -1, "captures": "hole", "zero_phonon_line_eV": 4.92, "relaxation_energy_eV": 0.35, "mean_phonon_energy_meV": 89, "huang_rhys_factor": 3.9, "classical_barrier_to_nonradiative_capture_eV": 15.03, "emission_peak_if_radiative_eV": 4.57, "emission_width_at_300_K_eV": 0.43}}}, "DD-RSH-CAM": {"method": {"name": "DD-RSH-CAM supercell at one k-point, with the atoms relaxed from where r²SCAN left them after a search in PBEsol, and corrected for its size, with r²SCAN's changes of energy in a larger supercell of 280 atoms", "program": "Our DFT code, after the semilocal runs in VASP 6.6.1, with our own scripts for the search, the relaxations and the size correction", "known_error": "As it's run here, against 31 measured levels of 4d and 5d metals on a site (21 in Si or Ge), this method was 0.17 eV off on average, or 13% of the gap (32% at worst), and mostly too high, where guessing mid-gap is 25% off. Any that it didn't find in the gap (6) count as at its edge. That passed our mark. It gave no value for 2 more. The tests of the method as it's run here weren't blind: the calculation, and our rules for which values count, were refined after results on those cases had been seen, though nothing was fitted to them."}, "values": {"host_band_gap_eV": 5.56, "stable_charges": [1, 0, -1], "transition_levels": [{"charges": "+1/0", "above_valence_band_eV": 0.28, "below_conduction_band_eV": 5.28}, {"charges": "0/-1", "above_valence_band_eV": 5.1, "below_conduction_band_eV": 0.46}], "capture_of_a_carrier": {"charge_before": -1, "captures": "hole", "zero_phonon_line_eV": 5.1, "relaxation_energy_eV": 0.35, "mean_phonon_energy_meV": 90, "huang_rhys_factor": 3.9, "classical_barrier_to_nonradiative_capture_eV": 15.87, "emission_peak_if_radiative_eV": 4.74, "emission_width_at_300_K_eV": 0.43}}}}, "agreement": "The functionals r²SCAN, HSE06 and DD-RSH-CAM agree that this defect can turn positive (a donor level) or negative (an acceptor level), and that it is stable at a charge of +1, 0 and −1. A level counts here however deep it is, and needn't dope the crystal. Of the levels that can be compared, (+1/0) differs most: r²SCAN, HSE06 and DD-RSH-CAM put it 7%, 2% and 5% of the way up their gaps, and differ by 5% of the gap. These results aren't independent: the hybrids start from r²SCAN's structures and spins, or from each other's, and try no other charge, and r²SCAN takes HSE06's band edges.", "formation_energy_from_the_elements_in_mid_gap": {"about": "The guest comes from its element at 0 K, and any atom that it replaces returns to its own, so no compound limits their chemical potentials. The Fermi level is in the middle of HSE06's gap, and each method has its own lowest charge there. The elements have r²SCAN's structures and magnetic orders in each method, but for weak moments and moves worth under 0.05 eV, and any change that r²SCAN found in a larger supercell is added in each. Unless it's noted otherwise, the r²SCAN and rev-vdW-DF2 values are VASP's, shifted by our DFT code's difference from it on single points in r²SCAN. The HSE06 value comes from the same code and supercells as its levels, with no dispersion forces. The rev-vdW-DF2 value comes from single points in VASP on r²SCAN's structures and spins, at each charge within 0.5 eV of the lowest in r²SCAN. HSE06's and rev-vdW-DF2's formation energies haven't been checked against measurements. HSE06's value rests on elemental Ru, and a hybrid is poorly suited to a metal with partly filled d bands. The shift of VASP's values is 0.36 eV downwards.", "r²SCAN": {"program": "VASP, shifted towards our DFT code", "charge": 0, "energy_eV": 9.09}, "HSE06": {"program": "our DFT code", "charge": 0, "energy_eV": 8.73, "by_charge_with_fermi_level_at_valence_band_top_eV": {"+1": 8.6, "0": 8.73, "−1": 13.65}}, "rev-vdW-DF2": {"program": "VASP, shifted towards our DFT code", "charge": 0, "energy_eV": 9.25}, "agreement": {"on_the_sign": "they agree", "spread_eV": 0.52, "spread_as_percent_of_the_mean_size": 6}}, "explaining_quantities": {"about": "These are for the first supercell, and the charges that came out stable, except those whose energy is only an estimate. Each functional relaxes from the last one's structure, and stops once it's predicted to gain under 8 meV more (16 in r²SCAN, after its first step), so distances may be a few hundredths of an Å off its own minimum, or still the last one's. One k-point can split bonds that should be equal, by as much as 6% for a soft centre in a narrow gap, and so a splitting of that size doesn't show a real distortion. A guest's move off its site may be false too. Orbitals are Kohn–Sham ones at the supercell's one k-point, which misses the band edges, and count from that functional's own valence-band top with no correction for the cell's charge, so they aren't transition levels. The nearest atoms needn't all be bonded.", "host_band_edges_on_r²SCAN's_structure_with_the_mean_potentials_aligned": {"r²SCAN": {"valence_band_top_eV": 0.0, "conduction_band_bottom_eV": 4.33}, "HSE06": {"valence_band_top_eV": -0.6, "conduction_band_bottom_eV": 4.7}}, "host_static_permittivity_in_r²SCAN_principal_values": [5.8, 5.8, 5.8], "r²SCAN": {"moments_and_shares": "within VASP's atomic spheres", "nearest_atoms_of_the_replaced_atom_Å": {"C": [1.54, 1.54, 1.54, 1.54]}, "by_charge": {"+1": {"nearest_atoms_Å": {"C": [1.81, 1.81, 1.82, 1.82]}, "guest_off_its_site_Å": 0.03, "largest_move_of_a_host_atom_Å": 0.29, "the_cell's_moment_μB": 1, "moment_on_the_guest_μB": 0.79, "highest_filled_orbital": {"eV": -0.44, "percent_on_the_guest": 3}, "lowest_empty_orbital": {"eV": -0.14, "percent_on_the_guest": 78}}, "0": {"no_atom_moved_in_this_functional": true, "nearest_atoms_Å": {"C": [1.81, 1.81, 1.81, 1.82]}, "guest_off_its_site_Å": 0.01, "largest_move_of_a_host_atom_Å": 0.27, "the_cell's_moment_μB": 0, "highest_filled_orbital": {"eV": 0.44, "percent_on_the_guest": 80}, "lowest_empty_orbital": {"eV": 4.15, "percent_on_the_guest": 50}}, "-1": {"no_atom_moved_in_this_functional": true, "nearest_atoms_Å": {"C": [1.81, 1.83, 1.83, 1.83]}, "guest_off_its_site_Å": 0.14, "largest_move_of_a_host_atom_Å": 0.4, "the_cell's_moment_μB": 1, "moment_on_the_guest_μB": 0.38, "highest_filled_orbital": {"eV": 3.95, "percent_on_the_guest": 52}, "lowest_empty_orbital": {"eV": 4.57, "percent_on_the_guest": 43}}}}, "HSE06": {"moments_and_shares": "Hirshfeld's and Voronoi's, in our DFT code", "nearest_atoms_of_the_replaced_atom_Å": {"C": [1.54, 1.54, 1.54, 1.54]}, "by_charge": {"+1": {"nearest_atoms_Å": {"C": [1.81, 1.81, 1.82, 1.82]}, "guest_off_its_site_Å": 0.03, "largest_move_of_a_host_atom_Å": 0.29, "the_cell's_moment_μB": 1, "moment_on_the_guest_μB": 0.74, "highest_filled_orbital": {"eV": -0.47, "percent_on_the_guest": 1}, "lowest_empty_orbital": {"eV": 0.93, "percent_on_the_guest": 63}}, "0": {"nearest_atoms_Å": {"C": [1.8, 1.8, 1.81, 1.81]}, "guest_off_its_site_Å": 0.01, "largest_move_of_a_host_atom_Å": 0.27, "the_cell's_moment_μB": 0, "highest_filled_orbital": {"eV": 0.1, "percent_on_the_guest": 61}, "lowest_empty_orbital": {"eV": 5.05, "percent_on_the_guest": 24}}, "-1": {"nearest_atoms_Å": {"C": [1.81, 1.82, 1.83, 1.83]}, "guest_off_its_site_Å": 0.14, "largest_move_of_a_host_atom_Å": 0.4, "the_cell's_moment_μB": 1, "moment_on_the_guest_μB": 0.33, "highest_filled_orbital": {"eV": 4.11, "percent_on_the_guest": 27}, "lowest_empty_orbital": {"eV": 5.49, "percent_on_the_guest": 21}}}}, "DD-RSH-CAM": {"moments_and_shares": "Hirshfeld's and Voronoi's, in our DFT code", "nearest_atoms_of_the_replaced_atom_Å": {"C": [1.54, 1.54, 1.54, 1.54]}, "by_charge": {"+1": {"nearest_atoms_Å": {"C": [1.81, 1.81, 1.82, 1.82]}, "guest_off_its_site_Å": 0.03, "largest_move_of_a_host_atom_Å": 0.28, "the_cell's_moment_μB": 1, "moment_on_the_guest_μB": 0.77, "highest_filled_orbital": {"eV": -0.49, "percent_on_the_guest": 1}, "lowest_empty_orbital": {"eV": 1.42, "percent_on_the_guest": 62}}, "0": {"nearest_atoms_Å": {"C": [1.8, 1.8, 1.81, 1.8]}, "guest_off_its_site_Å": 0.01, "largest_move_of_a_host_atom_Å": 0.27, "the_cell's_moment_μB": 0, "highest_filled_orbital": {"eV": -0.12, "percent_on_the_guest": 60}, "lowest_empty_orbital": {"eV": 5.42, "percent_on_the_guest": 23}}, "-1": {"nearest_atoms_Å": {"C": [1.8, 1.82, 1.82, 1.82]}, "guest_off_its_site_Å": 0.14, "largest_move_of_a_host_atom_Å": 0.4, "the_cell's_moment_μB": 1, "moment_on_the_guest_μB": 0.33, "highest_filled_orbital": {"eV": 4.06, "percent_on_the_guest": 26}, "lowest_empty_orbital": {"eV": 5.84, "percent_on_the_guest": 19}}}}}, "structure": {"host": {"relaxed_in": "r²SCAN", "relaxed_by": "our DFT code", "origin_choice": 2, "cell": {"a": 3.56}, "sites": [["C", "8a", 0.125, 0.125, 0.125]], "starting_structure": "a measured one from the Crystallography Open Database"}, "defect_in_r²SCAN": {"supercell_vectors_Å": [[7.119, -7.119, 0.0], [7.119, 0.0, 7.119], [0.0, -7.119, 7.119]], "the_16_nearest_atoms_from_the_guest_by_charge_Å": {"+1": [["C", -1.02, 1.07, 1.05], ["C", -1.02, -1.07, -1.05], ["C", 1.07, 1.05, -1.03], ["C", 1.07, -1.05, 1.03], ["C", -1.78, -0.01, -1.81], ["C", -1.78, 0.01, 1.81], ["C", -1.79, -1.83, -0.01], ["C", -1.79, 1.83, 0.01], ["C", 0.02, -1.83, -1.82], ["C", 0.04, 1.83, -1.82], ["C", 0.02, 1.83, 1.82], ["C", 0.04, -1.83, 1.82], ["C", 1.84, 0.01, -1.81], ["C", 1.84, -0.01, 1.81], ["C", 1.85, -1.83, 0.01], ["C", 1.85, 1.83, -0.01]], "0": [["C", -1.04, 1.05, 1.05], ["C", -1.04, -1.05, -1.05], ["C", 1.05, -1.04, 1.04], ["C", 1.05, 1.04, -1.05], ["C", -1.81, -1.82, -0.01], ["C", -1.81, 0.01, 1.82], ["C", -1.81, 1.82, 0.01], ["C", 0.0, 1.82, 1.81], ["C", -1.81, -0.01, -1.82], ["C", 0.0, -1.81, -1.82], ["C", 0.03, -1.82, 1.82], ["C", 1.83, -0.01, 1.82], ["C", 1.83, -1.82, 0.01], ["C", 1.83, 1.82, -0.02], ["C", 0.03, 1.82, -1.82], ["C", 1.83, 0.02, -1.82]], "-1": [["C", 1.01, 1.06, -1.06], ["C", 0.92, -1.12, 1.12], ["C", -1.13, 0.94, 1.1], ["C", -1.12, -1.1, -0.95], ["C", 1.73, 1.76, 0.05], ["C", 1.73, -0.05, -1.77], ["C", -0.08, 1.76, -1.77], ["C", 1.71, -0.09, 1.89], ["C", 1.71, -1.89, 0.09], ["C", -0.11, 1.74, 1.88], ["C", -0.11, -1.88, -1.74], ["C", -1.91, 1.74, 0.08], ["C", -1.91, -0.08, -1.74], ["C", -0.08, -1.88, 1.88], ["C", -1.91, -1.88, 0.05], ["C", -1.91, -0.06, 1.88]]}}}, "notes": {"on all the methods": ["Charges from +2 to −4 were calculated, in a supercell of 128 atoms whose images lie 10.1 Å apart. There, at one mean-value k-point, away from Γ, VASP relaxed 36 defect structures with PBEsol, and then, with r²SCAN, the best at each charge that the defect held. A relaxation stops, often at its first step in the second functional, once it is predicted to gain under 4 meV more in the first or 8 meV in the second (16 after its first step), and that gain is counted. One that runs out of steps may have up to 50 meV left. The size correction (after Kumagai and Oba) uses a static permittivity of 5.8. Of the structures in PBEsol, 12 began from random distortions, at charges of +1, 0 and −1. Where PBEsol left other forms near the best there, the lowest few were relaxed in r²SCAN too. That stage found no clearly lower state that is counted.", "Only the nearest neighbours are listed, so longer bonds may be left out.", "Every value leaves out spin–orbit coupling, which in r²SCAN hardly changes the host's gap.", "The host was relaxed with its symmetry kept. On a coarser k-mesh that both codes took, VASP's gap with the supercell's PAW files differs from our DFT code's in HSE06 by −0.018 eV (−0.3%), and in DD-RSH-CAM by −0.009 eV (−0.2%).", "DD-RSH-CAM's share of exact exchange comes from the electronic permittivity in r²SCAN, and wasn't made self-consistent. Fitted to the screening in the random-phase approximation on r²SCAN's bands, its inverse range is 1.68 Å⁻¹.", "The search can still miss a lower structure. In 91 settled defects of a random sample, twelve further random starting structures at each charge that they held lowered the least energy at some Fermi level by over 0.1 eV in 11, in r²SCAN's first supercell. The median of those falls was 0.4 eV (17% of the gap), and the largest 1.9 eV. Counting unstable charges too, 27 of 424 states fell by over 0.1 eV. This record's values include no such further random structures.", "To scale any error here, 0.1 eV is 1.9% of this crystal's gap in HSE06. The tests and other runs of ours that the methods' notes cite mostly used earlier builds of the programs."], "on r²SCAN": ["Aligned by the mean electrostatic potential, HSE06's valence-band top lies 0.60 eV below r²SCAN's, and its conduction-band bottom 0.38 eV above r²SCAN's, whose gap is 4.33 eV with the supercell's settings. Unless it is said below, a deep level stays put while those edges move, so its depth changes by that edge's shift.", "With r²SCAN, VASP also relaxed the states that are stable or nearly so in a larger supercell, of 280 atoms whose images lie 12.8 Å apart, and corrected them likewise. That changed their energies by −0.25 eV at +1, −0.28 eV at 0 and −0.30 eV at −1. The results include those changes, while the structures and the relaxation that follows a capture are the first cell's. Any other charge takes the change of the nearest one that was repeated. Counting from the valence-band top, the first cell alone gave (+1/0) at 0.37 eV; (0/−1) at 4.99 eV. A still larger cell might move the formation energy by up to as much again, either way.", "At a charge of −1, with one unpaired electron and 51% of the atoms' spin on one Ru, it has 4 C at 1.82 Å, where C had 4 C at 1.54 Å. At a charge of 0, it has 4 C at 1.81 Å, where C had 4 C at 1.54 Å. At a charge of +1, with one unpaired electron and 75% of the atoms' spin on one Ru, it has 4 C at 1.82 Å, where C had 4 C at 1.54 Å.", "At a charge of +1 the defect can capture an electron from the conduction-band bottom, which frees 4.95 eV. The atoms then move, by 0.3 amu^½ Å in mass-weighted distance, and give 0.08 eV to phonons, so the emission peaks at 4.87 eV. By the forces that set off that motion, the phonons' mean energy is 123 meV, and so the Huang–Rhys factor is 0.7. That makes the band 0.24 eV wide at half its height in the cold, and 0.24 eV at 300 K. The two states' parabolas cross 71.8 eV up, which is the classical barrier to capture without light. Any error in HSE06's gap passes into these energies. Stiff modes rule the phonons' mean energy, so the Huang–Rhys factor is a lower bound. This isn't the light of a transition within Ru's own d or f shells, which wasn't calculated. In our tests of an earlier version of this method in GaN, emission peaks were 0.15 to 0.9 eV too low, or 4 to 26% of its gap.", "Where Ru has a partly filled d or f shell, its levels are less sure, since r²SCAN misplaces such a shell.", "With the Fermi level at the valence-band top, the formation energy is 27.52 eV at a charge of −3 and 35.34 eV at −4. By these runs those charges are never stable, and in a larger cell the defect may not keep them.", "The supercell's shape and volume were held, and the strain around this Ru reaches its images, so the formation energies may be too high or too low.", "At a charge of −2, where it isn't stable, the last carriers may be the band's own, which only so small a cell holds near the defect. The level (+1/0) lies inside r²SCAN's own valence band, and would leave the gap if it moved with that edge to HSE06's. The level (0/−1) lies inside r²SCAN's own conduction band, and would leave the gap if it moved with that edge to HSE06's. HSE06 often makes so wide a gap too narrow, by a few tenths of an eV or, in the widest, by over 2 eV, so levels may lie further from one edge or both than is given, and one just inside the true gap may be missed. The edges' error also passes into the formation energies of charged states, and of those with a shallow or localised carrier.", "The chemical potentials rest on energies at 0 K in r²SCAN, by our DFT code, of the elements, the host and any competing phases, each relaxed within its symmetry and searched for lower magnetic states in small cells. Those phases were picked from lists of known and predicted crystals by earlier calculations and learned potentials' estimates, so one may have been missed. Unmeasured cells that seem to be only the host with a little of the guest weren't counted.", "Carbon's chemical potential is diamond's own, counted from graphite."], "on HSE06": ["Our DFT code then relaxed the perfect cell and six of the defect's structures in HSE06, on the same lattice. The perfect cell's atoms hardly moved. The valence-band top is the perfect cell's highest level, moved by HSE06's step from its k-point to the true top, and the gap of 5.3 eV is HSE06's by our DFT code.", "At each structure's end our DFT code searched for a lower electronic state, with the net spin free. The atoms were held in that search, so it can miss a state that is lower only once they have moved. For the states that count it found none more than 0.03 eV lower.", "With r²SCAN, VASP also relaxed the states that are stable or nearly so in a larger supercell, of 280 atoms whose images lie 12.8 Å apart, and corrected them likewise. That changed their energies by −0.25 eV at +1, −0.28 eV at 0 and −0.30 eV at −1. HSE06 wasn't run in that cell, and its energies at those charges are given the same changes. Any other charge takes the change of the nearest one that was repeated.", "As the Fermi level rises through the gap, the defect's charge goes from +1 to 0, then −1. (+1/0) lies 0.13 eV above the valence-band top and 5.16 eV below the conduction-band bottom. (0/−1) lies 4.92 eV above the valence-band top and 0.38 eV below the conduction-band bottom.", "Counting from the valence-band top, the study from r²SCAN's energies, in the same gap, has (+1/0) at 0.35 eV; (0/−1) at 4.97 eV.", "At a charge of −1, with one unpaired electron and 48% of the atoms' spin on one Ru and one C, it has 4 C at 1.82 Å, where C had 4 C at 1.54 Å. At a charge of 0, it has 4 C at 1.80 Å, where C had 4 C at 1.54 Å. At a charge of +1, with one unpaired electron and 74% of the atoms' spin on one Ru, it has 4 C at 1.81 Å, where C had 4 C at 1.54 Å.", "The defect's own relaxation in HSE06 gained 0.00 eV at +1, 0.01 eV at 0, 0.01 eV at −1, 0.01 eV at −2, 0.02 eV at −3 and 0.02 eV at −4.", "At a charge of −1 the defect can capture a hole from the valence-band top, which frees 4.92 eV. The atoms then move, by 1.6 amu^½ Å in mass-weighted distance, and give 0.35 eV to phonons, so the emission peaks at 4.57 eV. By the forces that set off that motion, the phonons' mean energy is 89 meV, and so the Huang–Rhys factor is 3.9. That makes the band 0.41 eV wide at half its height in the cold, and 0.43 eV at 300 K. The two states' parabolas cross 15.0 eV up, which is the classical barrier to capture without light. Any error in HSE06's gap passes into these energies. Stiff modes rule the phonons' mean energy, so the Huang–Rhys factor is a lower bound. This isn't the light of a transition within Ru's own d or f shells, which wasn't calculated. This hybrid's light, as it's calculated here, wasn't checked against measurement.", "Where Ru has a partly filled d or f shell, its levels are less sure, since its starting structures and spins come from semilocal functionals, and a hybrid too can misplace such a shell.", "HSE06 often makes so wide a gap too narrow, by a few tenths of an eV or, in the widest, by over 2 eV, so levels may lie further from one edge or both than is given, and one just inside the true gap may be missed."], "on DD-RSH-CAM": ["Our DFT code then relaxed the perfect cell and six of the defect's structures in DD-RSH-CAM, on the same lattice. The perfect cell's atoms hardly moved. The valence-band top is the perfect cell's highest level, moved by DD-RSH-CAM's step from its k-point to the true top, and the gap of 5.6 eV is DD-RSH-CAM's by our DFT code. DD-RSH-CAM's share of exact exchange falls from 100% at short range to 17% at long range, which is the inverse of the crystal's electronic permittivity, and is half way between at 0.3 Å.", "At each structure's end our DFT code searched for a lower electronic state, with the net spin free. The atoms were held in that search, so it can miss a state that is lower only once they have moved. For the states that count it found none more than 0.03 eV lower.", "With r²SCAN, VASP also relaxed the states that are stable or nearly so in a larger supercell, of 280 atoms whose images lie 12.8 Å apart, and corrected them likewise. That changed their energies by −0.25 eV at +1, −0.28 eV at 0 and −0.30 eV at −1. DD-RSH-CAM wasn't run in that cell, and its energies at those charges are given the same changes. Any other charge takes the change of the nearest one that was repeated.", "As the Fermi level rises through the gap, the defect's charge goes from +1 to 0, then −1. (+1/0) lies 0.28 eV above the valence-band top and 5.28 eV below the conduction-band bottom. (0/−1) lies 5.10 eV above the valence-band top and 0.46 eV below the conduction-band bottom.", "Counting from the valence-band top, the study from r²SCAN's energies, in HSE06's gap of 5.3 eV, has (+1/0) at 0.35 eV; (0/−1) at 4.97 eV. That puts (+1/0) 4.95 eV and (0/−1) 0.33 eV below HSE06's conduction-band bottom.", "At a charge of −1, with one unpaired electron and 48% of the atoms' spin on one Ru and one C, it has 4 C at 1.82 Å, where C had 4 C at 1.54 Å. At a charge of 0, it has 4 C at 1.80 Å, where C had 4 C at 1.54 Å. At a charge of +1, with one unpaired electron and 76% of the atoms' spin on one Ru, it has 4 C at 1.81 Å, where C had 4 C at 1.54 Å.", "In DD-RSH-CAM some of the charge is in a band at a charge of −4, so that state is left out.", "The defect's own relaxation in DD-RSH-CAM gained 0.01 eV at +1, 0.02 eV at 0, 0.02 eV at −1, 0.01 eV at −2 and 0.02 eV at −3.", "At a charge of −1 the defect can capture a hole from the valence-band top, which frees 5.10 eV. The atoms then move, by 1.6 amu^½ Å in mass-weighted distance, and give 0.35 eV to phonons, so the emission peaks at 4.74 eV. By the forces that set off that motion, the phonons' mean energy is 90 meV, and so the Huang–Rhys factor is 3.9. That makes the band 0.42 eV wide at half its height in the cold, and 0.43 eV at 300 K. The two states' parabolas cross 15.9 eV up, which is the classical barrier to capture without light. Any error in DD-RSH-CAM's gap passes into these energies. Stiff modes rule the phonons' mean energy, so the Huang–Rhys factor is a lower bound. This isn't the light of a transition within Ru's own d or f shells, which wasn't calculated. This hybrid's light, as it's calculated here, wasn't checked against measurement.", "Where Ru has a partly filled d or f shell, its levels are less sure, since its starting structures and spins come from semilocal functionals, and a hybrid too can misplace such a shell."]}, "run_times": ["HSE06 single point, with a search for lower states, in our DFT code (128 atoms): 159 s on 8 vCPUs (AMD EPYC).", "HSE06 relaxation, with a search for lower states, in our DFT code, 7 runs (128 atoms): 114 to 866 s each on 8 vCPUs (AMD EPYC, Intel Xeon).", "HSE06 band edges of the host in our DFT code (2 atoms): 4 s on 16 vCPUs (AMD EPYC).", "DD-RSH-CAM single point, with a search for lower states, in our DFT code (128 atoms): 202 s on 8 vCPUs (AMD EPYC).", "DD-RSH-CAM relaxation, with a search for lower states, in our DFT code, 5 runs (128 atoms): 118 to 1,299 s each on 8 vCPUs (AMD EPYC, Intel Xeon).", "DD-RSH-CAM band edges of the host in our DFT code (2 atoms): 6 s on 16 vCPUs (AMD EPYC).", "DD-RSH-CAM relaxation, with a search for lower states, in our DFT code, 2 runs (128 atoms): 20 to 34 s each on one H200.", "HSE06 single point, with a search for lower states, in our DFT code (128 atoms): 9 s on one H200.", "DD-RSH-CAM single point, with a search for lower states, in our DFT code (128 atoms): 12 s on one H200.", "HSE06 single point of a reference in our DFT code, 2 runs (2 to 4 atoms): 16 to 122 s each on 8 vCPUs (AMD EPYC, Intel Xeon).", "r²SCAN single point, with a search for lower states, in our DFT code, 4 runs (128 atoms): 45 to 135 s each on 8 vCPUs (AMD EPYC, Intel Xeon).", "r²SCAN single point of a reference in our DFT code, 2 runs (2 to 4 atoms): 5 to 6 s each on 8 vCPUs (AMD EPYC).", "G₀W₀ of the host in our DFT code (2 atoms): 6 s on 16 vCPUs (AMD EPYC).", "G₀W₀ of a doped supercell in our DFT code (128 atoms): 39 s on 16 vCPUs (AMD EPYC)."]}